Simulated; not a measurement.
{"material": "amorphous Hf₀.₇Nd₀.₃O₁.₃₅N₀.₃₄ on 4H-SiC", "family": "amorphous insulators on GaN and silicon carbide", "design": {"channel": "4H-SiC", "host": "Hf", "guest": "Nd", "share": 0.3, "nitrogen": 0.2}, "what": "one cell of amorphous Hf₀.₇Nd₀.₃O₁.₃₅N₀.₃₄", "formula": "Hf26Nd11N13O49", "method": "Quenched from the melt with the learned potential PET-MAD, which also gave the vibrations, and relaxed with its cell in r²SCAN (our DFT code). The gap with vibrations is from one snapshot, so its difference from the gap at rest is noisy. A gap is at Γ. It passes over one filled level for every 20 anions, and up to as many empty ones that are spread over fewer than ten atoms. The optical permittivity is from r²SCAN in VASP.", "check_against_measurements": {"summary": "Barriers for holes were compared with 18 photoemission values from three groups, mostly of simple oxides on GaN. A change of insulator within one group's values was 0.63 eV off, against 1.03 eV for predicting no change, but among the metal oxides alone it was hardly better than predicting no change. Barriers for electrons failed the same check (1.6 eV off, no better than no change), and oxynitrides, the interface's own dipole and the other properties are unchecked.", "properties": {"barrier for holes": {"bar": "missed, with an error in a change of 0.63 eV, where 0.5 was allowed and predicting no change gives 1.03", "least_change_taken_as_resolved": "0.65 eV"}}, "failed": {"barrier for electrons": "an error in a change of 1.63 eV, against a bar of 0.50 and 1.60 for predicting no change"}}, "known_limit": "Against 12 measured cases on GaN and SiC, ten of this method's conduction edges were within about 0.8 eV, as often high as low. MgO's was about 3 eV too low, and that of an oxide of Al and Ti 1.5 eV too high. So a change in the barrier for electrons between insulators was no better than predicting none. Where our DFT code holds a lanthanide's 4f shell in the core, it uses pslibrary's PAW files with an added f projector. That projector was set by agreement with VASP, so a repeat in VASP isn't wholly independent.", "caveats": ["The learned potential treated Nd as La. DFT has Nd with its 4f shell in the core, so the edges leave out any 4f levels.", "By our own rule, a cell is partly crystallised if its cations' strongest Bragg peak is over half a perfect crystal's. Glassy ones have 0.15 to 0.4 of it, and some lie between.", "The hybrid's gaps of these glasses can miss those of real films by about 2 eV either way. Silica's is 9.9 eV against a measured 8.9 (Afanas'ev and Stesmans, 2000), and MgO's barriers on GaN are 2.3 eV for holes and 0.1 for electrons, against a measured 1.2 and 2.8 (Supardan and colleagues, 2019)."], "quench_ps": 13.8, "partly_crystallised": false, "density_g_cm3": 8.157, "optical_permittivity_zz": 4.442, "gap_ev": {"r2scan": 3.545, "hse06": 4.351, "dielectric_dependent_pbe0": 4.896, "dielectric_dependent_pbe0_with_vibrations": 4.83}, "cations": {"Hf": {"anions_around": 5.615, "median_bond_angstrom": 2.089}, "Nd": {"anions_around": 6.909, "median_bond_angstrom": 2.466}}, "largest_force_left_ev_angstrom": 0.039, "structure_from_learned_potential": {"lattice_angstrom": [[11.447, 0.0, 0.0], [0.0, 11.447, 0.0], [0.0, 0.0, 11.447]], "sites_fractional": [["Nd", 0.2516, 0.2371, 0.4315], ["Nd", 0.2624, 0.4456, 0.1259], ["O", 0.1433, 0.0697, 0.7402], ["Hf", 0.8964, 0.2725, 0.5092], ["Hf", 0.3654, 0.3786, 0.8517], ["O", 0.0095, 0.2337, 0.9283], ["Nd", 0.718, 0.3835, 0.706], ["Hf", 0.8111, 0.6695, 0.8583], ["O", 0.8604, 0.246, 0.1179], ["O", 0.4392, 0.7897, 0.953], ["Hf", 0.6623, 0.84, 0.3167], ["N", 0.6245, 0.7565, 0.1485], ["O", 0.0065, 0.5114, 0.9243], ["Hf", 0.7311, 0.0254, 0.5873], ["O", 0.9157, 0.3623, 0.6535], ["O", 0.6877, 0.5139, 0.2772], ["O", 0.0621, 0.7905, 0.1631], ["Nd", 0.4967, 0.5362, 0.3576], ["O", 0.4776, 0.1625, 0.5646], ["O", 0.6276, 0.7107, 0.4402], ["Hf", 0.4795, 0.1565, 0.736], ["Hf", 0.2911, 0.5126, 0.5588], ["O", 0.9673, 0.7157, 0.7916], ["N", 0.6282, 0.3331, 0.1051], ["O", 0.7962, 0.568, 0.71], ["N", 0.438, 0.5111, 0.9686], ["N", 0.8848, 0.4908, 0.1261], ["O", 0.2024, 0.8524, 0.8195], ["Hf", 0.1712, 0.1889, 0.8751], ["O", 0.7266, 0.9607, 0.4281], ["Nd", 0.6807, 0.1527, 0.9723], ["O", 0.3834, 0.6368, 0.1916], ["Hf", 0.3372, 0.9525, 0.3582], ["O", 0.0295, 0.1731, 0.4867], ["Hf", 0.7573, 0.6227, 0.1482], ["Hf", 0.7681, 0.3558, 0.2362], ["Hf", 0.585, 0.2782, 0.4838], ["Nd", 0.9972, 0.0927, 0.1059], ["O", 0.0012, 0.0133, 0.2954], ["Hf", 0.937, 0.85, 0.2705], ["O", 0.7716, 0.367, 0.9036], ["N", 0.9768, 0.8236, 0.4351], ["Nd", 0.2952, 0.6794, 0.8364], ["Hf", 0.2273, 0.732, 0.2082], ["Hf", 0.5995, 0.4257, 0.9668], ["Hf", 0.268, 0.9527, 0.6971], ["O", 0.3163, 0.2326, 0.7582], ["O", 0.6414, 0.4429, 0.52], ["O", 0.3901, 0.1158, 0.3007], ["O", 0.0992, 0.5716, 0.2204], ["O", 0.453, 0.771, 0.7222], ["N", 0.2428, 0.3293, 0.9639], ["N", 0.7282, 0.8152, 0.8471], ["N", 0.5408, 0.3059, 0.8351], ["O", 0.4956, 0.8739, 0.3685], ["O", 0.4081, 0.3746, 0.2444], ["Hf", 0.4925, 0.7911, 0.547], ["Hf", 0.5653, 0.8926, 0.8025], ["O", 0.195, 0.6531, 0.0323], ["O", 0.2216, 0.8061, 0.3689], ["Nd", 0.9936, 0.9134, 0.7858], ["O", 0.9974, 0.5903, 0.5015], ["N", 0.8657, 0.7233, 0.0355], ["N", 0.4106, 0.0069, 0.8003], ["O", 0.8119, 0.7153, 0.2941], ["Nd", 0.7945, 0.5906, 0.4668], ["O", 0.6678, 0.59, 0.9834], ["O", 0.6029, 0.9623, 0.9759], ["O", 0.2974, 0.4878, 0.7368], ["O", 0.8623, 0.0031, 0.9796], ["O", 0.1794, 0.0716, 0.9993], ["O", 0.2053, 0.04, 0.4382], ["O", 0.4958, 0.14, 0.0651], ["O", 0.1496, 0.4022, 0.5261], ["O", 0.7861, 0.9258, 0.1989], ["O", 0.1841, 0.6483, 0.6407], ["O", 0.6426, 0.0692, 0.7606], ["Hf", 0.0363, 0.9945, 0.479], ["Hf", 0.07, 0.4682, 0.3708], ["O", 0.9, 0.0, 0.6176], ["N", 0.641, 0.2511, 0.3237], ["O", 0.1207, 0.8833, 0.6006], ["N", 0.7331, 0.208, 0.5622], ["Hf", 0.1182, 0.7311, 0.4949], ["O", 0.3597, 0.9072, 0.5434], ["Hf", 0.748, 0.8726, 0.0279], ["Hf", 0.9161, 0.3724, 0.9937], ["Nd", 0.0264, 0.5254, 0.7051], ["Hf", 0.5038, 0.236, 0.2101], ["N", 0.894, 0.3923, 0.3773], ["O", 0.3107, 0.8854, 0.1853], ["O", 0.4191, 0.6321, 0.5219], ["O", 0.2134, 0.5854, 0.4105], ["Hf", 0.016, 0.6244, 0.0675], ["O", 0.1549, 0.3413, 0.286], ["O", 0.4042, 0.3899, 0.4883], ["Nd", 0.3768, 0.9873, 0.0181], ["Hf", 0.4968, 0.6693, 0.0559], ["O", 0.6181, 0.8897, 0.628]]}, "structure_after_r2scan": {"lattice_angstrom": [[11.359, -0.414, 0.103], [-0.414, 11.601, -0.17], [0.103, -0.17, 11.131]], "sites_fractional": [["Nd", 0.2384, 0.2394, 0.4061], ["Nd", 0.2703, 0.4466, 0.1178], ["O", 0.1324, 0.0689, 0.7461], ["Hf", 0.9271, 0.2846, 0.5141], ["Hf", 0.362, 0.3857, 0.8294], ["O", 0.0099, 0.2365, 0.9396], ["Nd", 0.7214, 0.3658, 0.7012], ["Hf", 0.801, 0.6716, 0.8539], ["O", 0.842, 0.2485, 0.1073], ["O", 0.4439, 0.7926, 0.9548], ["Hf", 0.672, 0.8416, 0.3252], ["N", 0.6361, 0.7595, 0.1487], ["O", 0.0191, 0.5093, 0.9125], ["Hf", 0.7446, 0.0301, 0.6026], ["O", 0.9231, 0.3552, 0.6775], ["O", 0.6839, 0.5131, 0.2772], ["O", 0.0716, 0.7682, 0.1833], ["Nd", 0.4916, 0.51, 0.3657], ["O", 0.4949, 0.1513, 0.5611], ["O", 0.6289, 0.7123, 0.4484], ["Hf", 0.484, 0.1556, 0.738], ["Hf", 0.2647, 0.5199, 0.5474], ["O", 0.965, 0.7137, 0.7923], ["N", 0.6105, 0.3354, 0.0983], ["O", 0.7888, 0.5602, 0.6995], ["N", 0.4364, 0.5161, 0.9596], ["N", 0.8857, 0.4945, 0.1243], ["O", 0.212, 0.8661, 0.834], ["Hf", 0.1663, 0.1882, 0.8826], ["O", 0.7421, 0.9643, 0.4391], ["Nd", 0.673, 0.1616, 0.9738], ["O", 0.3911, 0.624, 0.1999], ["Hf", 0.346, 0.952, 0.3747], ["O", 0.0412, 0.1729, 0.4773], ["Hf", 0.763, 0.6293, 0.1502], ["Hf", 0.7596, 0.3576, 0.2286], ["Hf", 0.6146, 0.2478, 0.4702], ["Nd", 0.9896, 0.1129, 0.1223], ["O", 0.037, 0.0155, 0.2952], ["Hf", 0.9532, 0.858, 0.2721], ["O", 0.7689, 0.3719, 0.9012], ["N", 0.9764, 0.8381, 0.4431], ["Nd", 0.292, 0.6843, 0.8301], ["Hf", 0.2358, 0.7168, 0.2267], ["Hf", 0.5944, 0.43, 0.9603], ["Hf", 0.2649, 0.9655, 0.6944], ["O", 0.3191, 0.2202, 0.7541], ["O", 0.6287, 0.4187, 0.511], ["O", 0.3724, 0.1131, 0.3002], ["O", 0.1127, 0.5536, 0.1899], ["O", 0.4693, 0.7466, 0.7277], ["N", 0.2455, 0.3361, 0.952], ["N", 0.7328, 0.8179, 0.8443], ["N", 0.5383, 0.3183, 0.8224], ["O", 0.5063, 0.8825, 0.3788], ["O", 0.3905, 0.3575, 0.247], ["Hf", 0.4948, 0.7853, 0.5516], ["Hf", 0.5618, 0.884, 0.8175], ["O", 0.2101, 0.6698, 0.0255], ["O", 0.2194, 0.817, 0.38], ["Nd", 0.9939, 0.9122, 0.8059], ["O", 0.98, 0.5977, 0.4903], ["N", 0.8752, 0.7265, 0.0315], ["N", 0.4204, 0.0002, 0.8019], ["O", 0.8158, 0.721, 0.3009], ["Nd", 0.7809, 0.584, 0.4666], ["O", 0.6694, 0.5944, 0.983], ["O", 0.6229, 0.9665, 0.9833], ["O", 0.281, 0.4927, 0.7267], ["O", 0.894, 0.9958, 0.9811], ["O", 0.1707, 0.0786, 0.0139], ["O", 0.227, 0.0443, 0.4885], ["O", 0.4748, 0.1277, 0.0489], ["O", 0.1107, 0.4098, 0.5078], ["O", 0.8069, 0.9333, 0.2051], ["O", 0.1751, 0.6541, 0.6402], ["O", 0.6598, 0.1104, 0.7668], ["Hf", 0.046, 0.9988, 0.5018], ["Hf", 0.0517, 0.4694, 0.3436], ["O", 0.909, 0.0023, 0.6394], ["N", 0.6359, 0.2277, 0.2971], ["O", 0.1146, 0.8777, 0.6183], ["N", 0.7615, 0.2047, 0.5498], ["Hf", 0.1044, 0.7382, 0.4986], ["O", 0.3612, 0.8903, 0.5572], ["Hf", 0.7594, 0.8787, 0.0315], ["Hf", 0.9181, 0.3756, 0.9852], ["Nd", 0.0088, 0.5375, 0.7002], ["Hf", 0.4864, 0.2262, 0.1968], ["N", 0.8799, 0.389, 0.3777], ["O", 0.3287, 0.8714, 0.1953], ["O", 0.4058, 0.6297, 0.5062], ["O", 0.1944, 0.5999, 0.3914], ["Hf", 0.0259, 0.63, 0.0543], ["O", 0.1295, 0.3353, 0.265], ["O", 0.3595, 0.3927, 0.4852], ["Nd", 0.3424, 0.97, 0.0139], ["Hf", 0.4976, 0.6725, 0.0565], ["O", 0.6122, 0.9053, 0.6403]]}, "run_times": ["r²SCAN and HSE06 on the channel's crystal in our DFT code (8 atoms): 8 s on 16 vCPUs (Intel Xeon).", "melt, quench and vibrations of the glass with PET-MAD, 6 runs (99 atoms): 1,152 to 2,224 s each on 4 vCPUs (AMD EPYC, Intel Xeon).", "r²SCAN relaxation of the glass in our DFT code, 6 runs (99 atoms): 257 to 959 s each on 16 vCPUs (Intel Xeon).", "levels of the glass in our DFT code, once with HSE06 and twice with dielectric-dependent PBE0, 6 runs (99 atoms): 677 to 1,333 s each on 16 vCPUs (Intel Xeon).", "melt and quench of the insulator on the channel with PET-MAD, 10 runs (270 atoms): 769 to 2,527 s each on 16 vCPUs (AMD EPYC, Intel Xeon).", "r²SCAN relaxation of the stack in our DFT code, 10 runs (366 atoms): 341 to 886 s each on 16 vCPUs (Intel Xeon)."]}